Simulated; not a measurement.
{"formula": "TlPdAuCl6", "space_group": "Cm", "property": "spin–orbit splittings at the band edges", "method": {"name": "r²SCAN with spin–orbit coupling", "program": "dft", "known_error": "In our tests on 11 semiconductors with no atom heavier than tellurium, r²SCAN's split-off energies were typically 5% under the measured ones (in Carrier and Wei, arXiv:cond-mat/0403409), while its gaps are usually too narrow, and its spin splittings have had only one test against measurement (Sakano et al., arXiv:1205.3005)."}, "notes": ["The bands, and so the gap, were made self-consistent with spin–orbit coupling, with no atom moved.", "Coordinates of k are in the reciprocal axes of the conventional cell."], "caution": "Some of these results are doubtful; see the notes after them.", "structure": {"cell": {"a": 7.643, "b": 6.851, "c": 9.705, "beta": 92.62}, "sites": [["Tl", "2a", 0, 0, 0], ["Pd", "2a", 0.3878, 0, 0.32], ["Au", "2a", 0.6101, 0, 0.6336], ["Cl", "4b", 0.0024, 0.2663, 0.4769], ["Cl", "4b", 0.212, 0.2617, 0.7808], ["Cl", "4b", 0.2749, 0.2384, 0.1796]], "relaxed_in": "r²SCAN+rVV10", "starting_structure": "a calculated one from the Alexandria database"}, "values": {"r²SCAN_gap_without_the_coupling_eV": 0.55, "r²SCAN_gap_with_the_coupling_eV": 0.56, "valence_top_at": "near k = (0.5, 0.44, −0.36)", "conduction_bottom_at": "near k = (0, 0.5, 0.5)", "valence_spin_splitting_meV": 16, "valence_spin_splitting_coefficient_α_eV_Å": 0.11, "conduction_spin_splitting_meV": 24}, "ground_state": {"method": "r²SCAN+rVV10", "program": "dft", "energy_above_hull_meV_per_atom": 71, "magnetic_order": "none"}, "notes_on_the_results": {"notes": ["r²SCAN's gap with the coupling, 0.56 eV, is well under HSE06's with spin–orbit coupling, 1.40, which can make the spin splittings many times too large.", "Without the coupling, neither edge is a threefold level that lies clear of the other bands, so no split-off energy is given.", "Spins at the valence edge: the band's two branches lie 16 meV apart. The edge lies 0.103 Å⁻¹ from the zone-boundary point k = (0.5, 0.5, −0.5), where time reversal makes them meet, and 6.5 meV higher than the band there. Near that point they part by 2αk, with a linear coefficient α of 0.11 eV Å roughly along [1 −3 1], 0.06 roughly along [3 1 0], and next to nothing at right angles to both. The spins mix Rashba's pattern with a radial one. Their component along any one axis makes up at most 73% of their squared length, with each direction of k weighted by its splitting squared. The points that are equivalent to it, or nearly, have other axes, and over them all the share is 69%. Rashba's pattern makes up 80% of the spins' squared length, with the same weights.", "Spins at the conduction edge: the band's two branches lie 24 meV apart, with their spins roughly along [2 0 −1]. The edge is a valley away from the k-points at which time reversal makes them meet, so it has no linear coefficient. Of such points the band comes nearest to the edge at the zone-boundary point k = (0.5, 0.5, −0.5), 37 meV higher, near which its branches part by 2αk, with α of 0.06 eV Å roughly along [3 2 0], under 0.05 roughly along [1 −2 1], and next to nothing at right angles to both.", "The remaining notes are on the crystal's structure and ground state.", "In our tests on compounds of Rh, Ir, Pd, Pt or Au with oxygen or a halogen, so narrow a gap in r²SCAN+rVV10 was typically 45 to 65% narrower than HSE06's, which may itself be too wide."]}, "run_times": {"this_property": ["r²SCAN single point, 2 runs (9 atoms): 15 s (48 k-points) and 27 s (144 k-points) on 4 vCPUs (Intel Xeon).", "r²SCAN single point with band energies (9 atoms, 96 k-points, bands at 170 k-points): 17 s on 16 vCPUs (Intel Xeon).", "r²SCAN single point with band energies, 2 runs (9 atoms, 96 k-points): 11 s (bands at 30 k-points) and 26 s (bands at 46 k-points) on 4 vCPUs.", "r²SCAN+SOC single point with band energies (9 atoms, 64 k-points, with a search for the band edges over many further k-points): 35 s on 16 vCPUs (Intel Xeon).", "Together these used 19 vCPU-minutes."]}}